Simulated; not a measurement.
{"formula": "NiRhCuZn", "space_group": "F-43m", "property": "pair of antisites", "of": {"defect": "Cu and Ni on each other's sites", "charge": 0}, "method": {"name": "r²SCAN supercell, relaxed in a fixed cell", "program": "dft", "known_error": "It wasn't checked against measurement; in our tests larger cells changed it by up to 0.52 eV, and may change it by more where the two atoms aren't neighbours or leave their sites."}, "notes": ["The remaining notes are on the crystal's structure and ground state.", "r²SCAN can give a metal moments that are too large, or that the real one lacks, and can choose the wrong order."], "caution": "Some of these results are doubtful; see the notes after them.", "structure": {"cell": {"a": 5.808}, "sites": [["Ni", "4a", 0, 0, 0], ["Rh", "4b", 0.5, 0.5, 0.5], ["Cu", "4c", 0.25, 0.25, 0.25], ["Zn", "4d", 0.75, 0.75, 0.75]], "relaxed_in": "r²SCAN", "starting_structure": "a calculated one from the Alexandria database"}, "values": {"energy_to_exchange_two_nearby_atoms_eV": -0.22}, "ground_state": {"method": "r²SCAN", "program": "dft", "energy_above_hull_meV_per_atom": 102, "magnetic_order": "ferromagnetic"}, "notes_on_the_results": {"notes": ["Two nearby atoms of unlike elements, from among Cu, Ni, Rh and Zn, were exchanged in a ferromagnetic supercell of 64 atoms that repeats every 10.1 Å, and all atoms were relaxed in the fixed cell.", "The cheapest pair is Cu–Ni (2.51 Å), whose exchange takes −0.22 eV. Since that is below zero, the crystal is lower with some atoms exchanged than in this order.", "The mean distance to the atoms that were nearest to each site goes from 2.51 to 2.49 Å with Ni on Cu's site (3 Ni, 1 Cu and 4 Rh) and from 2.51 to 2.53 Å with Cu on Ni's site (1 Ni, 3 Cu and 4 Zn).", "The exchanged atoms' moments: Ni +1.0 μB, against +0.5 on its own site. Each is counted in a sphere whose size follows the atom's shortest bond, so part of a change can come from that. It changes the crystal's net moment by +0.48 μB.", "A learned potential (PET-OMat) gave DFT its first guesses, and found no other low minimum by pushing the atoms around this pair, leaving aside any in which it goes back. Also relaxed: Cu–Zn (2.90 Å), 0.25 eV higher; Ni–Rh (2.90 Å), 0.28 eV higher; Ni–Zn (2.51 Å), 0.53 eV higher; Cu–Rh (2.51 Å), 0.57 eV higher; Rh–Zn (2.51 Å), 1.01 eV higher. That comparison is only on the relaxation's coarser k-points."]}, "run_times": {"this_property": ["The learned potential PET-OMat, relaxations of a supercell with an antisite pair (64 atoms, 6 defect positions): 33 s on 16 vCPUs (AMD EPYC).", "r²SCAN relaxation in a fixed cell, 7 runs (64 atoms, 3×3×3 k-mesh, spin-polarised): from 80 s (3 steps) to 3.9 min (7 steps) on 16 vCPUs, summing to 19 min.", "r²SCAN single point, 15 runs (64 atoms, spin-polarised): from 69 s (3×3×3 k-mesh) to 7.6 min (6×6×6 k-mesh) on 16 vCPUs, summing to 42 min.", "r²SCAN single point, 2 runs (4 atoms, spin-polarised): 12 s (432 k-points) and 32 s (3,456 k-points) on 4 vCPUs (Intel Xeon).", "Together these used 16 vCPU-hours.", "Its runs, timed or not, include those on the perfect crystal."]}}